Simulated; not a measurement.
{"formula": "CrFeAs", "space_group": "F-43m", "property": "magnetic ground state among collinear orders", "method": {"name": "r²SCAN", "program": "dft", "known_error": "On metals of V to Ni other than oxides and halides in our tests, it told rightly whether a magnet has a net moment or is an antiferromagnet in 82 of 96, made strong magnets' net moments 14% too large on average, and gave moments to 13 of 22 that have no magnetic order. Its competing phases and elements may have used any of our builds. Put on one zero, their energies agreed within 0.13 meV per atom in nine of ten, but about one magnetic run in fifty ended in another state."}, "notes": ["The moments are spins alone, and a site's is that within a sphere whose radius is about 0.4 of its atom's shortest bond.", "The polarisation is averaged over about 0.1 eV.", "Moments that are too large can reverse the polarisation's sign, as they do in iron.", "r²SCAN puts the magnetic metals Cr, Fe and Co too low in energy beside many of their compounds, so one that has been made can seem unstable, most of all where that element is among its competing phases.", "In our tests r²SCAN made most magnetic metals' net moments too large, a few by over half. A weak moment can be several times too large, and even a large one may not be real.", "r²SCAN's large moments on Cr made several metals' volumes over 5% too large in our tests."], "caution": "Some of these results are doubtful; see the notes after them.", "structure": {"cell": {"a": 5.667}, "sites": [["Cr", "4a", 0, 0, 0], ["Fe", "4c", 0.25, 0.25, 0.25], ["As", "4b", 0.5, 0.5, 0.5]], "relaxed_in": "r²SCAN", "starting_structure": "a calculated one from the Open Quantum Materials Database"}, "values": {"magnetic_order": "ferrimagnetic", "kind_of_order_is_decided_in_this_method": true, "net_moment_μB_per_formula_unit": 1.01, "magnetisation_T": 0.26, "site_moments_μB": {"Cr": 3.05, "Fe": -2.31, "As": -0.05}, "spin_polarisation_at_fermi_level_percent": 93, "list_of_orders": [{"order": "the ground state's order (spins opposed in all of the Cr–Fe pairs at 2.46 Å and none of the Fe–Fe pairs at 4.01 Å)", "energy_meV_per_magnetic_atom": 0}, {"order": "spins opposed in 3/4 of the Cr–Fe pairs at 2.46 Å and half of the Fe–Fe pairs at 4.01 Å", "energy_meV_per_magnetic_atom": 188}, {"order": "spins opposed in half of the Cr–Fe pairs at 2.46 Å and 2/3 of the Fe–Fe pairs at 4.01 Å", "energy_meV_per_magnetic_atom": 243}]}, "measured": ["Measured on CrFeAs (P-62m): ordered moment 0.89 μB (single crystal, for Cr, 2.5 K, single-crystal neutron diffraction).", "Measured on FeCrAs (hexagonal Fe2P type, P-62m): ordered moment 0.1 μB (powder, for Fe, 4.2 K, Moessbauer spectroscopy).", "Measured on CrFeAs (P-62m): ordered moment 1.11 μB (single crystal, for Cr, 2.5 K, single-crystal neutron diffraction)."], "ground_state": {"method": "r²SCAN", "program": "dft", "energy_above_hull_meV_per_atom": 225}, "notes_on_the_results": {"notes": ["By their coarse meshes of k-points, the list's energies can be several meV off.", "Another structure of this formula, one built by analogy with a form of CrFeP, in space group Pnma, lies 113 meV per atom below the crystal.", "Spins are opposed in all of the Cr–Fe pairs at 2.45 Å.", "This is the lowest state found from 13 collinear starts. The list's distances and energies, per Cr or Fe atom, are from rougher runs with fewer k-points, on the structure relaxed from parallel spins. Some spins of a parallel start turned over by themselves, so there is no relaxed parallel state to compare with. The list leaves out further states, from +299 up.", "It isn't a half-metal: the minority spin has a gap of 0.33 eV, but the Fermi level lies 0.10 eV below it."]}}